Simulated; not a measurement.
{"formula": "Ba2InF7", "space_group": "P2_1/c", "property": "band gap", "method": {"name": "HSE06, without phonons or spin–orbit coupling, but for the values that name the coupling", "program": "dft"}, "notes": ["Coordinates of k are in the reciprocal axes of the conventional cell."], "values": {"band_gap_eV": 7.5, "gap_type": "indirect, but nearly direct", "valence_top_at": "zone-boundary point k = (0.5, 0.5, −0.5)", "conduction_bottom_at": "Γ", "least_direct_gap_eV": 7.52, "least_direct_gap_at": "Γ", "band_gap_with_spin_orbit_eV": 7.5}, "structure": {"cell": {"a": 5.736, "b": 12.905, "c": 8.69, "beta": 90.37}, "sites": [["Ba", "4e", 0.239, 0.2188, 0.4478], ["Ba", "4e", 0.241, 0.5614, 0.322], ["In", "4e", 0.2777, 0.6245, 0.7838], ["F", "4e", 0.0228, 0.6055, 0.5981], ["F", "4e", 0.0241, 0.7511, 0.8025], ["F", "4e", 0.1973, 0.6329, 0.02], ["F", "4e", 0.2132, 0.0376, 0.2796], ["F", "4e", 0.3931, 0.0737, 0.6279], ["F", "4e", 0.4837, 0.7357, 0.2971], ["F", "4e", 0.4861, 0.6067, 0.5797]], "relaxed_in": "r²SCAN", "starting_structure": "a calculated one from the Open Quantum Materials Database"}, "ground_state": {"method": "r²SCAN", "program": "dft", "energy_above_hull_meV_per_atom": 4, "band_gap_eV": 6.08, "magnetic_order": "none"}, "notes_on_the_results": {"notes": ["Spin–orbit coupling doesn't change the gap in r²SCAN on this structure, and so is taken not to change HSE06's."], "on_the_method": {"known_error": "In our tests on 19 halides to which it gave over 6 eV, HSE06 was 2 eV narrower than the measured gap on average."}}, "run_times": {"this_property": ["HSE06 single point with band energies (40 atoms, 12 k-points, bands at 6 k-points): 47 s on 32 vCPUs (Intel Xeon).", "r²SCAN+SOC single point with band energies (40 atoms, 16 k-points, with a search for the band edges over many further k-points): 26 s on 16 vCPUs (AMD EPYC).", "Together these used 32 vCPU-minutes.", "Of these, the runs added for a study of the band edges with spin–orbit coupling (methods run: r²SCAN+SOC) used 6.9 vCPU-minutes.", "A calculation may also rest on runs that weren't added for it."]}}